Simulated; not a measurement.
{"series": "Loss of L from HfCl4L as a neutral molecule, in the gas", "what_changes": "the ligand L", "about": "These values are gathered from the members' own records, and the series may have further members that aren't given here. A pair of members is compared in the methods that have both. The methods disagree on it if two put it in opposite orders, each by more than any stated margin, and it's otherwise too close to tell if one is within that margin. Signs are counted likewise. A percentage is null where the mean size is within the margin. Agreement between methods doesn't show that they're right.", "quantities": [{"quantity": "the reaction's enthalpy at 298 K, in kJ/mol", "methods_and_checks": ["Single points, in Gaussian bases, on PBE0-D3(BJ) structures, with shared vibrational and spin–orbit terms. CCSD(T) is in a triple-zeta basis, with MP2's correction to quadruple zeta. A member may never have been made. The check that follows covers only the members that are marked as within it. On 25 measured binding enthalpies of neutral ligands (mostly CO on transition metals, and amines and ethers on group 13), ωB97M-V is off by a mean of 13 kJ/mol (12%), and misses the marks that were set beforehand."], "members": [{"member": "HfCl4(C2H4) (L = C2H4, ethylene)", "ωB97M-V": 19.0, "PBE0-D3(BJ)": 18.6, "r²SCAN-D4": 15.3, "ωB97M(2)": 18.4, "CCSD(T)": 14.9}, {"member": "HfCl4(CO) (L = CO, carbonyl)", "ωB97M-V": 20.3, "PBE0-D3(BJ)": 25.7, "r²SCAN-D4": 26.1, "ωB97M(2)": 23.4, "CCSD(T)": 19.5}, {"member": "HfCl4(PH3) (L = PH3, phosphine)", "ωB97M-V": 38.8, "PBE0-D3(BJ)": 45.0, "r²SCAN-D4": 38.9, "ωB97M(2)": 41.5, "CCSD(T)": 38.7}, {"member": "HfCl4(PMe3) (L = PMe3, trimethylphosphine)", "ωB97M-V": 98.9, "PBE0-D3(BJ)": 106.3, "r²SCAN-D4": 97.4, "ωB97M(2)": 101.3, "CCSD(T)": 96.8}, {"member": "HfCl4(AsH3) (L = AsH3, arsine)", "ωB97M-V": 27.9, "PBE0-D3(BJ)": 31.9, "r²SCAN-D4": 24.5, "ωB97M(2)": 31.5, "CCSD(T)": 27.4}, {"member": "HfCl4(NH3) (L = NH3, ammine)", "ωB97M-V": 96.1, "PBE0-D3(BJ)": 93.2, "r²SCAN-D4": 92.0, "ωB97M(2)": 96.5, "CCSD(T)": 94.8}, {"member": "HfCl4(NH2Me) (L = NH2Me, methylamine)", "ωB97M-V": 109.3, "PBE0-D3(BJ)": 105.2, "r²SCAN-D4": 103.5, "ωB97M(2)": 111.1, "CCSD(T)": 109.6}, {"member": "HfCl4(NHMe2) (L = NHMe2, dimethylamine)", "ωB97M-V": 109.9, "PBE0-D3(BJ)": 103.8, "r²SCAN-D4": 101.2, "ωB97M(2)": 113.1, "CCSD(T)": 112.1}, {"member": "HfCl4(NMe3) (L = NMe3, trimethylamine)", "ωB97M-V": 103.5, "PBE0-D3(BJ)": 95.0, "r²SCAN-D4": 91.3, "ωB97M(2)": 107.5, "CCSD(T)": 106.5}, {"member": "HfCl4(py) (L = py, pyridine)", "ωB97M-V": 97.2, "PBE0-D3(BJ)": 93.2, "r²SCAN-D4": 90.7, "ωB97M(2)": 100.8, "CCSD(T)": 98.6}, {"member": "HfCl4(NCMe) (L = NCMe, acetonitrile)", "ωB97M-V": 68.0, "PBE0-D3(BJ)": 66.7, "r²SCAN-D4": 66.7, "ωB97M(2)": 69.7, "CCSD(T)": 67.2}, {"member": "HfCl4(OH2) (L = OH2, aqua)", "ωB97M-V": 64.0, "PBE0-D3(BJ)": 58.6, "r²SCAN-D4": 60.9, "ωB97M(2)": 62.6, "CCSD(T)": 61.2}, {"member": "HfCl4(OMe2) (L = OMe2, dimethyl ether)", "ωB97M-V": 74.1, "PBE0-D3(BJ)": 64.6, "r²SCAN-D4": 65.6, "ωB97M(2)": 76.2, "CCSD(T)": 76.0}, {"member": "HfCl4(thf) (L = thf, tetrahydrofuran)", "ωB97M-V": 93.6, "PBE0-D3(BJ)": 83.2, "r²SCAN-D4": 84.8, "ωB97M(2)": 95.6, "CCSD(T)": 94.8}, {"member": "HfCl4(SMe2) (L = SMe2, dimethyl sulfide)", "ωB97M-V": 74.9, "PBE0-D3(BJ)": 76.5, "r²SCAN-D4": 71.9, "ωB97M(2)": 77.2, "CCSD(T)": 73.5}], "agreement": {"margin": 4.0, "all methods": {"on_each_member's_sign": {"agree": 15, "disagree": 0}, "on_each_pair's_order": {"agree": 87, "disagree": 1, "too_close_to_tell": 17}}, "PBE0-D3(BJ) against ωB97M-V": {"on_each_member's_sign": {"agree": 15, "disagree": 0}, "on_each_pair's_order": {"agree": 90, "disagree": 1, "too_close_to_tell": 14}, "mean_difference": -1.87, "mean_absolute_difference_as_percent_of_the_mean_size": 7.0, "mean_absolute_difference_in_changes_between_members_as_percent_of_their_mean_size": 18.3}, "r²SCAN-D4 against ωB97M-V": {"on_each_member's_sign": {"agree": 15, "disagree": 0}, "on_each_pair's_order": {"agree": 90, "disagree": 1, "too_close_to_tell": 14}, "mean_difference": -4.31, "mean_absolute_difference_as_percent_of_the_mean_size": 7.0, "mean_absolute_difference_in_changes_between_members_as_percent_of_their_mean_size": 13.3}, "ωB97M(2) against ωB97M-V": {"on_each_member's_sign": {"agree": 15, "disagree": 0}, "on_each_pair's_order": {"agree": 95, "disagree": 0, "too_close_to_tell": 10}, "mean_difference": 2.06, "mean_absolute_difference_as_percent_of_the_mean_size": 3.2, "mean_absolute_difference_in_changes_between_members_as_percent_of_their_mean_size": 4.6}, "CCSD(T) against ωB97M-V": {"on_each_member's_sign": {"agree": 15, "disagree": 0}, "on_each_pair's_order": {"agree": 94, "disagree": 0, "too_close_to_tell": 11}, "mean_difference": -0.26, "mean_absolute_difference_as_percent_of_the_mean_size": 2.2, "mean_absolute_difference_in_changes_between_members_as_percent_of_their_mean_size": 6.2}}}, {"quantity": "the length of the bond that breaks, in Å", "methods_and_checks": ["Relaxed in PBE0-D3(BJ), in the DFT code. On 33 measured gas-phase bond lengths, PBE0-D3(BJ) is off by a mean of 0.009 Å (0.5%), and passes the marks that were set beforehand."], "members": [{"member": "HfCl4(CO) (L = CO, carbonyl)", "PBE0-D3(BJ)": 2.542}, {"member": "HfCl4(PH3) (L = PH3, phosphine)", "PBE0-D3(BJ)": 2.849}, {"member": "HfCl4(PMe3) (L = PMe3, trimethylphosphine)", "PBE0-D3(BJ)": 2.771}, {"member": "HfCl4(AsH3) (L = AsH3, arsine)", "PBE0-D3(BJ)": 2.972}, {"member": "HfCl4(NH3) (L = NH3, ammine)", "PBE0-D3(BJ)": 2.39}, {"member": "HfCl4(NH2Me) (L = NH2Me, methylamine)", "PBE0-D3(BJ)": 2.39}, {"member": "HfCl4(NHMe2) (L = NHMe2, dimethylamine)", "PBE0-D3(BJ)": 2.419}, {"member": "HfCl4(NMe3) (L = NMe3, trimethylamine)", "PBE0-D3(BJ)": 2.473}, {"member": "HfCl4(py) (L = py, pyridine)", "PBE0-D3(BJ)": 2.424}, {"member": "HfCl4(NCMe) (L = NCMe, acetonitrile)", "PBE0-D3(BJ)": 2.36}, {"member": "HfCl4(OH2) (L = OH2, aqua)", "PBE0-D3(BJ)": 2.346}, {"member": "HfCl4(OMe2) (L = OMe2, dimethyl ether)", "PBE0-D3(BJ)": 2.354}, {"member": "HfCl4(thf) (L = thf, tetrahydrofuran)", "PBE0-D3(BJ)": 2.288}, {"member": "HfCl4(SMe2) (L = SMe2, dimethyl sulfide)", "PBE0-D3(BJ)": 2.782}]}]}